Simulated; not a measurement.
{"formula": "La2ScSnC", "space_group": "P4/mmm", "property": "electric field gradients and quadrupole couplings", "method": {"name": "r²SCAN", "program": "dft", "known_error": "In our tests on 74 crystals, 83 quadrupole couplings of various elements lay typically 10% from the measured ones, and within 25% four times in five, though small ones can be far off."}, "notes": ["The gradients are for atoms at rest. Vzz is the tensor's principal value of largest size. A coupling is the size of eQVzz/h, for the isotope's tabulated quadrupole moment Q (Stone, IAEA, INDC(NDS)-0833, 2021).", "Spin–orbit coupling is left out, which can move the gradients at and beside Sn. In our tests it moved some heavy elements' by next to nothing, and Bi's in Bi₂Se₃ by over half."], "caution": "Some of these results are doubtful; see the notes after them.", "structure": {"cell": {"a": 5.25, "c": 4.615}, "sites": [["La", "2e", 0, 0.5, 0.5], ["Sc", "1a", 0, 0, 0], ["Sn", "1c", 0.5, 0.5, 0], ["C", "1b", 0, 0, 0.5]], "relaxed_in": "r²SCAN", "starting_structure": "a calculated one from the Alexandria database"}, "values": {"sites": {"La": {"Vzz_1e21_V_per_m2": -29.6, "asymmetry": 0.0, "isotope": "139La", "quadrupole_coupling_size_MHz": 148, "highest_NQR_line_MHz": 31.6}, "Sc": {"Vzz_1e21_V_per_m2": -13.6, "asymmetry": 0.0, "Vzz_axis": "along c (towards a neighbouring C)", "isotope": "45Sc", "quadrupole_coupling_size_MHz": 72.6, "highest_NQR_line_MHz": 15.5}, "Sn": {"Vzz_1e21_V_per_m2": -11.0, "asymmetry": 0.0}, "C": {"Vzz_1e21_V_per_m2": 0.02}}}, "ground_state": {"method": "r²SCAN", "program": "dft", "energy_above_hull_meV_per_atom": 92, "magnetic_order": "none"}, "notes_on_the_results": {"notes": ["At La, Sn and C, a coarser mesh of k-points may change the gradient by up to a quarter, or by 0.04 × 10²¹ V/m² where it is small.", "At C the asymmetry comes out as 0.00. Only Vzz is given as a value, and it shows only that the gradient is near zero, since in a metal so small a one may be mostly the k-mesh's noise."]}, "run_times": {"this_property": ["r²SCAN single point with electric field gradients, 2 runs (5 atoms): 17 s (1,458 k-points) and 30 s (2,904 k-points) on 4 vCPUs (AMD EPYC)."]}}